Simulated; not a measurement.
{"title": "HF breaking the Si–O back bond of (*CH₂)₂(*O)SiF, with H₂O as the proton's relay, on α-cristobalite SiO₂(101) with 4.9 single silanols per nm²", "sort": "cleavage of a back bond", "process": "chemical etching, by neutral molecules or atoms in a vacuum, with no ions, light or solvent", "equation": "(*CH₂)₂(*O)SiF + HF(g) + H₂O(g) → (*CH₂)₂SiF₂ + *OH + H₂O(g)", "notation": "A star marks an atom that is bound to the rest of the solid, a dot a dangling bond, and (g) one molecule or atom in the gas.", "surface": "α-cristobalite SiO₂(101) with 4.9 single silanols per nm². CH₂ took the place of two of the O atoms that bind the reacting atom to the solid. On the reacting Si atom, F took the place of OH.", "molecules": ["HF, hydrogen fluoride", "H₂O, water"], "series": [{"series": "A molecule breaks one of a surface atom's bonds (the etchant: HF; the surface: α-cristobalite SiO₂(101) with 4.9 single silanols per nm²; the site: 1; the bond: to *O (a back bond); the atom's end groups: F; the atom's bonds to the solid: 3; the atom's replaced neighbours: 2 CH₂)", "what_changes": "the proton's relay", "here": "H₂O"}, {"series": "A molecule breaks one of a surface atom's bonds (the etchant: HF; the proton's relay: H₂O; the surface: α-cristobalite SiO₂(101) with 4.9 single silanols per nm²; the site: 1; the atom's end groups: F; the atom's bonds to the solid: 3; the atom's replaced neighbours: 2 CH₂; the kind of bond: one to the solid)", "what_changes": "the bond", "here": "to *O (a back bond)"}, {"series": "A molecule breaks one of a surface atom's bonds (the etchant: HF; the proton's relay: H₂O; the surface: α-cristobalite SiO₂(101) with 4.9 single silanols per nm²; the site: 1; the atom's end groups: F; the atom's bonds to the solid: 3; the kind of bond: one to the solid)", "what_changes": "the atom's replaced neighbours, and where an atom has unlike bonds the one that breaks", "here": "2 CH₂, bond to *O (a back bond)"}], "method": {"slab": "The slab was cut from the bulk crystal, with two sheets of tetrahedra. Its lowest layers are held at the bulk's places, and their cut bonds are capped with H. Its top was annealed with the learned potential PET-MAD-S 1.6, and r²SCAN+rVV10 then chose among several forms. For this record DFT relaxed all but the 40 held atoms of the slab's 115 (Si₃₂C₂H₁₉O₆₁F), in a periodic cell of 12.86 by 12.86 Å at 99° (1.63 nm²) that is 25 Å high. The cell's sides and the held atoms' places were set beforehand, with our DFT code, another plane-wave PAW code.", "dft": "Plane-wave PAW DFT in VASP 6.6.1, with a cutoff of 500 eV, the Γ point alone, Gaussian smearing of 0.01 eV and a dipole correction. Each gas is one molecule in a box, at the same cutoff. The PAW datasets are VASP's C_GW_new, F_GW_new, H_GW, O_GW_new and Si, whose projectors are applied in real space on slabs. Structures were converged on r²SCAN+rVV10's own forces, to 0.03 eV/Å unless a doubt says otherwise, by our optimiser, in which a learned potential only chooses the next point. Each energy is then a single point from a fresh start, with its total moment held at a whole number. Where a closed shell on a slab had orbitals that polarise easily, or a narrow gap, a start with opposed moments was tried too, and a triplet if that won, if the gap was narrow or, in r²SCAN+rVV10, if one atom had filled and empty levels close together. A molecule with a small gap was tried at other total moments. Other methods began from r²SCAN+rVV10's moments, and on a slab kept an open shell's total. The lowest state is given, and that search can miss a lower one. The values in HSE06-D3(BJ), rev-vdW-DF2 and RPBE are such single points on r²SCAN+rVV10's structures, and not those methods' own minima or saddles. RPBE has no dispersion term, so can put a state that dispersion binds, as it does a large adsorbed molecule, far too high. Short launches in RPBE start each run, seed its spins, and print the charges of r²SCAN+rVV10's orbitals, which they then hold still. Their energies and forces, of which VASP can warn, aren't used. HSE06's exact exchange is on VASP's coarser grid (PRECFOCK = Fast), which by an estimate puts about 1% of such cases off by 0.02 to 0.05 eV, or over 10% of a small value.", "search": "Paths were searched with the potential PET-MAD (PET-MAD-S 1.6, learned from r²SCAN without spin), with D3(BJ) added. From 1 choice of reacting atoms it relaxed 157 poses with the bonds half made, tried to climb from 7 of them to saddles, and drove the bonds from 16 other starts, and found 14 paths, repeats included. 6 of the lowest paths were then tried in DFT. The record gives one that runs downhill from the gas if there is one, and otherwise the lowest, preferring those without side reactions. Each saddle has a negative curvature in DFT, and was followed down on both sides. A lower path, or another reaction altogether, may exist. Any barrier between the gas and the path's start wasn't searched for in DFT. Beside those counts, a second search from 25 new starts, with another learned potential, offered DFT two further paths. The lowest product was also sought by a second search, from new starts. Adsorbed forms were then sought again, by 234 relaxations on PET-MAD, this time also keeping those in which a proton passes to a base. DFT relaxed none of the new forms.", "clusters": "A value “on a cluster” is the slab's in HSE06-D3(BJ), plus the named method's less HSE06-D3(BJ)'s on C2H12F2O2Si2, which is cut from each structure around the reacting atoms, with H on its 5 cut bonds. A gas is its own cluster. Those runs are PySCF's, all-electron and scalar-relativistic (X2C), with density fitting and no counterpoise correction. The functionals are in x2c-TZVPPall with added diffuse functions, and the VV10 and rVV10 terms are evaluated on densities that were converged without them. CCSD(T) is on restricted Hartree–Fock orbitals in x2c-TZVPPall, with a frozen core, and without the empty natural orbitals that MP2 and HSE06 hardly fill. MP2 adds those orbitals and the step to x2c-QZVPPall with diffuse functions, without extrapolating. Whatever the cluster leaves out, such as most of a molecule's binding by dispersion, stays the hybrid's. In six steps of deposition, ωB97M-V's values on a cluster lay a mean 0.07 eV (6%) from its values on the whole slab in our DFT code, mostly binding more, and 0.19 eV (25%) for one adsorption.", "zero_point_terms": "They are harmonic, from the vibrations of 15 atoms at and around the reacting bonds, with all the others held. DFT's are from central differences of 0.03 Å, which soften the turning of an X–H, so that a free H₂'s or HF's reads up to about 200i cm⁻¹. "}, "known_errors": ["Where 17 saddles from the same search were set against experiments, mostly for small molecules on silicon and metals, r²SCAN+rVV10's energy from the gas was off by 0.38 eV on average (70% of their mean size), and too low in 16. Against seven measured activation energies of eliminations from silanes, halodisilanes and germanes in the gas, r²SCAN+rVV10 with zero-point terms was off by 0.18 eV on average (8%), and missed our mark on the changes between like reactions (0.28 eV off, or about 100% of their mean size). On those molecules ωB97M-V (7%) and CCSD(T) (5%) met our marks. The highest step of one atom's removal didn't predict the measured activation energies of eight whole etches of Si and SiO₂, and missed our mark. Three of those, all by halogens or their atoms, had a stage for which no path to a stable product was found, and the other five were off by 0.8 eV on average (about 80%). These checks, and any counts of repeated searches, are from calculations in our DFT code, another code. The quickest 26 of 28 steps that were searched afresh in both codes had the same sort of outcome, though in one a search found only a part of the path. Their r²SCAN+rVV10 barriers and other energies differed by a mean 0.018 eV (under 2%), and by at most 0.05 eV but for two reaction energies (0.13 and 0.28 eV), whose searches probably found different products. The other 2 weren't compared.", "In a random 44 steps with a whole barrier, a harder search from another seed moved that by a mean 0.04 eV (3%), and lowered no highest saddle by over 0.05 eV, but in two it found only a barrier 0.3 or 0.5 eV (5 or 48%) higher. Of eight with a partial or stray path, it lowered one by 1.05 eV (75% of those barriers' mean). Of 11 with no barrier, it gave a saddle in one. ", "Energies are electronic ones, extrapolated to no smearing, with no zero-point, thermal or entropy terms and no spin–orbit coupling. They hold for this slab and coverage, and the slab's size wasn't varied for this case.", "A lower adsorbed form may still lie nearby. "], "doubts": ["Some of these results are doubtful; see the notes after them."], "reacting_bonds": {"mechanism_searched": "The reacting Si atom gains F, and the O atom from which it parts gains H. The proton goes by way of H₂O, which takes it and gives up one of its own.", "site_and_mechanism": "by a relay", "bonds_to_form": ["Si81–F116", "O118–H117", "O57–H119"], "bonds_to_break": ["F116–H117", "O118–H119", "Si81–O57"]}, "outcome": "One saddle was found on the path.", "values": [{"quantity": "barrier, for a later part of the step", "definition": "The energy of the saddle less that of the adsorbed complex. The path itself starts 1.13 eV above the latter, and no barrier between those two was calculated.", "eV": {"r²SCAN+rVV10": 2.28, "CCSD(T) on a cluster": 2.51, "HSE06-D3(BJ)": 2.48, "rev-vdW-DF2": 2.31, "RPBE": 2.83, "ωB97M-V on a cluster": 2.41}, "agreement": "The slab's 3 methods with dispersion span 0.20 eV, or 9% of r²SCAN+rVV10's value.", "zero_point_term_to_add_eV": {"r²SCAN+rVV10": -0.04}}, {"quantity": "saddle's energy from the gas, for a later part of the step", "definition": "The energy of the saddle less that of the reactants apart. It's negative where the saddle lies below the gas's level.", "eV": {"r²SCAN+rVV10": 0.88, "CCSD(T) on a cluster": 1.3, "HSE06-D3(BJ)": 1.16, "rev-vdW-DF2": 0.99, "RPBE": 2.02, "ωB97M-V on a cluster": 1.15}, "agreement": "The slab's 3 methods with dispersion agree on the sign, and span 0.28 eV, or 32% of r²SCAN+rVV10's value. RPBE, without dispersion, has the same sign as r²SCAN+rVV10.", "zero_point_term_to_add_eV": {"r²SCAN+rVV10": 0.15}}, {"quantity": "reverse barrier, for a part of the step", "definition": "The energy of the saddle less that of the path's end.", "eV": {"r²SCAN+rVV10": 1.6, "CCSD(T) on a cluster": 1.86, "HSE06-D3(BJ)": 1.75, "rev-vdW-DF2": 1.6, "RPBE": 2.08, "ωB97M-V on a cluster": 1.75}, "agreement": "The slab's 3 methods with dispersion span 0.15 eV, or 9% of r²SCAN+rVV10's value.", "zero_point_term_to_add_eV": {"r²SCAN+rVV10": -0.05}}, {"quantity": "adsorption energy", "definition": "The energy of the adsorbed complex less that of the reactants apart. It's negative where the gas binds, before it reacts. Only places near the reacting sites were searched.", "eV": {"r²SCAN+rVV10": -1.4, "CCSD(T) on a cluster": -1.21, "HSE06-D3(BJ)": -1.32, "rev-vdW-DF2": -1.32, "RPBE": -0.8, "ωB97M-V on a cluster": -1.26}, "agreement": "The slab's 3 methods with dispersion agree on the sign, and span 0.08 eV, or 6% of r²SCAN+rVV10's value. RPBE, without dispersion, has the same sign as r²SCAN+rVV10.", "zero_point_term_to_add_eV": {"r²SCAN+rVV10": 0.19}}, {"quantity": "reaction energy", "definition": "The energy of the products apart less that of the reactants apart. It's negative where the step releases energy. The surface after was relaxed from this path's end, and may not be in its lowest form.", "eV": {"r²SCAN+rVV10": -0.02, "CCSD(T) on a cluster": 0.05, "HSE06-D3(BJ)": 0.04, "rev-vdW-DF2": 0.03, "RPBE": 0.23, "ωB97M-V on a cluster": 0.01}, "agreement": "The slab's 3 methods with dispersion lie on both sides of zero, and span 0.06 eV.", "zero_point_term_to_add_eV": {"r²SCAN+rVV10": 0.09}}, {"quantity": "reaction energy to the lowest product found", "definition": "The same equation's energy, to the lowest product of a separate search over sites and conformers, which a learned potential proposed and DFT relaxed. No path to that product was calculated. This case's series take this value. Its route or site: by a relay. In it O57 is bonded to H119 and Si53; Si81 is bonded to F115, F116, C78 and C85; F116 is bonded to Si81; H119 is bonded to O57.", "eV": {"r²SCAN+rVV10": -0.18, "HSE06-D3(BJ)": -0.04, "rev-vdW-DF2": -0.12, "RPBE": 0.22}, "agreement": "The slab's 3 methods with dispersion agree on the sign, and span 0.14 eV, or 78% of r²SCAN+rVV10's value. RPBE, without dispersion, has the opposite sign to r²SCAN+rVV10."}, {"quantity": "reaction energy before anything leaves", "definition": "The energy of the path's end less that of the reactants apart.", "eV": {"r²SCAN+rVV10": -0.72, "CCSD(T) on a cluster": -0.56, "HSE06-D3(BJ)": -0.59, "rev-vdW-DF2": -0.61, "RPBE": -0.06, "ωB97M-V on a cluster": -0.6}, "agreement": "The slab's 3 methods with dispersion agree on the sign, and span 0.13 eV, or 18% of r²SCAN+rVV10's value. RPBE, without dispersion, has the same sign as r²SCAN+rVV10.", "zero_point_term_to_add_eV": {"r²SCAN+rVV10": 0.2}}, {"quantity": "desorption energy of what leaves", "definition": "The energy of the products apart less that of the path's end. It includes the surface's relaxation afterwards, and no barrier to it was searched for. In r²SCAN+rVV10 its surface after the step lies 0.16 eV above the lowest product found, so a better way to the gas may need up to that much less.", "eV": {"r²SCAN+rVV10": 0.7, "CCSD(T) on a cluster": 0.61, "HSE06-D3(BJ)": 0.64, "rev-vdW-DF2": 0.64, "RPBE": 0.29, "ωB97M-V on a cluster": 0.61}, "agreement": "The slab's 3 methods with dispersion agree on the sign, and span 0.06 eV, or 9% of r²SCAN+rVV10's value. RPBE, without dispersion, has the same sign as r²SCAN+rVV10.", "zero_point_term_to_add_eV": {"r²SCAN+rVV10": -0.11}}], "notes": ["No rate is given, since the barrier or the vibrations that were calculated don't support one."], "states": {"about": "All of these are r²SCAN+rVV10's, unless a key names another method. An atom's number is its place in the cell, and a bonded neighbour is any atom within about 1.3 times the sum of the covalent radii, which at a saddle can be a mere contact. Energies count from the surface before the step, with any arriving gas far away. An imaginary wavenumber is from DFT's curvature along a direction that the optimiser's model gave, so its size is roughly a lower limit. Stiff vibrations are the harmonic ones above 1300 cm⁻¹, of the atoms around the reacting bonds alone. A slab's gap and edges are those of the whole thin slab at its k-points, surface states and underside included, so they aren't the material's own. Where a molecule has no bound empty level, its LUMO is a state of its box. The dipole is the whole cell's, and is positive where its positive end is on top. Bader's charges are from VASP's smooth valence density, in basins that critic2 found, and in tests lay up to 0.23 e from those of our DFT code (about 6% of Si's, and 10% of H's). ", "in_order": [{"state": "the surface before the step", "is": "a minimum", "lengths_Å": {"Si81–O57": 1.63}, "stiff_vibrations_per_cm": [1368, 1382, 3019, 3024, 3078, 3079], "bonded_neighbours_Å": {"O57": "Si53 1.61, Si81 1.63", "Si81": "F115 1.60, O57 1.63, C78 1.83, C85 1.84"}, "bader_charges_e": {"O57": -1.63, "Si81": 3.04}, "gap_eV": {"r²SCAN+rVV10": 6.29, "HSE06-D3(BJ)": 7.1}, "band_edges_from_the_vacuum_eV": {"r²SCAN+rVV10": {"highest_filled": -7.67, "lowest_empty": -1.38}, "HSE06-D3(BJ)": {"highest_filled": -8.38, "lowest_empty": -1.28}}, "dipole_e_Å": 0.11, "angles_deg": {"Si81–O57–Si53": 134}}, {"state": "the first arriving gas", "is": "a molecule of HF", "lengths_Å": {"F116–H117": 0.92}, "stiff_vibrations_per_cm": [4055], "bonded_neighbours_Å": {"F116": "H117 0.92", "H117": "F116 0.92"}, "bader_charges_e": {"F116": -0.77, "H117": 0.77}, "homo_lumo_gap_eV": {"r²SCAN+rVV10": 9.72, "HSE06-D3(BJ)": 10.73}}, {"state": "the second arriving gas", "is": "a molecule of H₂O", "lengths_Å": {"O118–H119": 0.96}, "stiff_vibrations_per_cm": [1629, 3778, 3882], "bonded_neighbours_Å": {"O118": "H119 0.96, H120 0.96", "H119": "O118 0.96"}, "bader_charges_e": {"O118": -1.25, "H119": 0.62}, "homo_lumo_gap_eV": {"r²SCAN+rVV10": 7.19, "HSE06-D3(BJ)": 7.95}}, {"state": "the adsorbed complex", "is": "a minimum off the path, the lowest that was found with the gas whole, which may lie at another site", "energy_eV": -1.4, "lengths_Å": {"O118–H117": 1.43, "F116–H117": 1.0, "O118–H119": 0.98, "F116–H102": 1.62, "H119–O97": 1.86}, "bonded_neighbours_Å": {"O97": "H101 0.97, Si73 1.63", "H102": "O98 0.99", "F116": "H117 1.00", "H117": "F116 1.00", "O118": "H120 0.97, H119 0.98", "H119": "O118 0.98"}, "bader_charges_e": {"O97": -1.48, "H102": 0.71, "F116": -0.81, "H117": 0.76, "O118": -1.29, "H119": 0.65, "sum over the atoms from the gas": 0.0}, "gap_eV": {"r²SCAN+rVV10": 6.39, "HSE06-D3(BJ)": 7.25}, "dipole_e_Å": -0.18}, {"state": "the path's start", "is": "a minimum", "energy_eV": -0.28, "lengths_Å": {"Si81–F116": 1.82, "O118–H117": 1.05, "O57–H119": 3.94, "F116–H117": 1.42, "O118–H119": 1.0, "Si81–O57": 1.68}}, {"state": "the saddle", "is": "a saddle", "energy_eV": 0.88, "lengths_Å": {"Si81–F116": 1.71, "O118–H117": 0.98, "O57–H119": 1.24, "F116–H117": 1.76, "O118–H119": 1.24, "Si81–O57": 1.89}, "angles_deg": {"H117–F116–Si81": 92, "O57–Si81–F116": 84, "F116–H117–O118": 130, "H119–O118–H117": 97, "O118–H119–O57": 163, "Si81–O57–H119": 91}, "imaginary_wavenumber_per_cm": 686, "bonded_neighbours_Å": {"O57": "H119 1.24, Si53 1.67, Si81 1.89", "Si81": "F115 1.67, F116 1.71, C85 1.85, C78 1.88, O57 1.89", "F116": "Si81 1.71", "H117": "O118 0.98", "O118": "H117 0.98, H120 1.00, H119 1.24", "H119": "O57 1.24, O118 1.24"}, "bader_charges_e": {"O57": -1.54, "Si81": 3.06, "F116": -0.86, "H117": 0.71, "O118": -1.32, "H119": 0.64}, "gap_eV": {"r²SCAN+rVV10": 5.34, "HSE06-D3(BJ)": 6.13}, "dipole_e_Å": 0.18}, {"state": "the path's end", "is": "a minimum", "energy_eV": -0.72, "lengths_Å": {"Si81–F116": 1.6, "O118–H117": 0.97, "O57–H119": 0.97, "F116–H117": 1.92, "O118–H119": 3.92, "Si81–O57": 3.36}, "bonded_neighbours_Å": {"O57": "H119 0.97, Si53 1.62", "Si81": "F115 1.59, F116 1.60, C78 1.81, C85 1.83", "F116": "Si81 1.60", "H117": "O118 0.97", "O118": "H117 0.97, H120 0.97", "H119": "O57 0.97"}, "bader_charges_e": {"O57": -1.48, "Si81": 3.05, "F116": -0.86, "H117": 0.68, "O118": -1.31, "H119": 0.68}, "gap_eV": {"r²SCAN+rVV10": 6.33, "HSE06-D3(BJ)": 7.3}, "dipole_e_Å": -0.14}, {"state": "the surface after the step", "is": "a minimum", "lengths_Å": {"Si81–F116": 1.6, "O57–H119": 0.96, "Si81–O57": 3.09}, "stiff_vibrations_per_cm": [1368, 1386, 3014, 3054, 3072, 3109, 3762], "bonded_neighbours_Å": {"O57": "H119 0.96, Si53 1.62", "Si81": "F115 1.60, F116 1.60, C78 1.80, C85 1.84", "F116": "Si81 1.60", "H119": "O57 0.96"}, "bader_charges_e": {"O57": -1.49, "Si81": 3.05, "F116": -0.85, "H119": 0.69}, "gap_eV": {"r²SCAN+rVV10": 6.34, "HSE06-D3(BJ)": 7.22}, "band_edges_from_the_vacuum_eV": {"r²SCAN+rVV10": {"highest_filled": -7.82, "lowest_empty": -1.48}, "HSE06-D3(BJ)": {"highest_filled": -8.58, "lowest_empty": -1.36}}, "dipole_e_Å": 0.03}, {"state": "the leaving gas", "is": "a molecule of H₂O", "lengths_Å": {"O118–H117": 0.96}, "stiff_vibrations_per_cm": [1630, 3776, 3880], "bonded_neighbours_Å": {"H117": "O118 0.96", "O118": "H120 0.96, H117 0.96"}, "bader_charges_e": {"H117": 0.6, "O118": -1.21}, "homo_lumo_gap_eV": {"r²SCAN+rVV10": 7.2, "HSE06-D3(BJ)": 7.95}}]}, "structures": {"about": "Positions in Å of the reacting groups and the atoms that hold them, with the vacuum along +z. The minima and saddles are r²SCAN+rVV10's. The slab is periodic in its plane, so two bonded atoms may be printed a cell apart.", "the path's start": "Si53 6.28 10.06 11.32; O57 5.25 11.21 11.75; C78 4.15 13.65 12.28; Si81 5.14 12.25 13.07; C85 6.72 13.21 13.34; F115 3.87 12.19 14.21; F116 5.69 10.88 14.14; H117 4.53 10.36 14.77; O118 3.75 9.72 15.08; H119 2.90 10.06 14.69; H120 4.05 8.86 14.63", "the saddle": "Si53 6.35 9.96 11.39; O57 5.25 10.97 12.12; C78 4.28 13.51 12.26; Si81 5.39 12.42 13.33; C85 6.85 13.56 13.34; F115 4.25 12.48 14.54; F116 6.17 11.27 14.32; H117 4.65 10.42 14.62; O118 4.06 9.93 13.99; H119 4.58 10.33 12.94; H120 4.35 8.98 14.09", "the path's end": "Si53 6.31 9.75 11.29; O57 5.10 10.73 11.75; C78 4.17 13.46 12.18; Si81 5.06 13.42 13.75; C85 6.83 13.22 13.32; F115 4.82 14.73 14.61; F116 4.61 12.24 14.74; H117 3.88 10.57 15.34; O118 3.23 9.86 15.31; H119 4.19 10.45 11.55; H120 3.67 9.17 14.79"}, "notes_on_the_results": {"doubts": ["The path's start lies 1.13 eV above the adsorbed complex. No path up to it was converged, so a higher saddle may lie there.", "At the path's start F116–H117 parted already. No saddle was located for that, and one may lie higher.", "Another proposed path, which might be lower, came to nothing in DFT. It reacted in another way first."]}, "run_times": ["relaxations with the learned potential PET-MAD and D3(BJ) (115 atoms): 46 s on 8 vCPUs (Intel Xeon).", "search for the lowest product with the learned potential PET-MAD and D3(BJ), 2 runs (117 to 120 atoms): 614 to 623 s each on 16 vCPUs (AMD EPYC).", "search for the step's paths with the learned potential PET-MAD and D3(BJ) (120 atoms): 4,624 s on 16 vCPUs (AMD EPYC).", "starts for a second search with the learned potential PET-MAD and D3(BJ) (120 atoms): 205 s on 8 vCPUs (Intel Xeon).", "searches for saddles and their ends with a learned potential, and not DFT (120 atoms): 149 s on one shared H100.", "single points on a second search's paths with the learned potential PET-MAD and D3(BJ) (120 atoms): 330 s on 4 vCPUs (AMD EPYC).", "first guesses at the step's saddles with the learned potential PET-MAD and D3(BJ) (117 atoms): 297 s on 16 vCPUs (Intel Xeon).", "relaxations with a learned potential, and not DFT (117 atoms): 64 s on one shared H100.", "checks of the proposed structures with the learned potential PET-MAD and D3(BJ) (117 atoms): 43 s on 8 vCPUs (AMD EPYC).", "search for adsorbed complexes with the learned potential PET-MAD and D3(BJ), 2 runs (120 atoms): 657 to 674 s each on 16 vCPUs (Intel Xeon).", "single points of a molecule or a capped cluster in HSE06-D3(BJ), ωB97M-V, r²SCAN+rVV10, in a triple-zeta basis, in PySCF, 8 runs (2 to 20 atoms): 10 to 149 s each on 8 vCPUs (AMD EPYC).", "CCSD(T) of a molecule or a capped cluster in a triple-zeta basis, with MP2 in a quadruple-zeta one, in PySCF, 4 runs (2 to 15 atoms): 6 to 152 s each on 8 vCPUs (AMD EPYC).", "CCSD(T) of a molecule or a capped cluster in a triple-zeta basis, with MP2 in a quadruple-zeta one, in PySCF, 4 runs (17 to 20 atoms): 244 to 519 s each on 16 vCPUs (Intel Xeon)."]}